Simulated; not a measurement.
{"formula": "Ba2Pd6SnAs", "space_group": "R-3m", "property": "plasma frequency and Fermi velocity", "method": {"name": "r²SCAN", "program": "The DFT code and BoltzTraP2 26.3.1", "known_error": "In our tests on 28 metals, its plasma frequencies missed the measured ones by 13% in the median and were mostly too high, most of all in the magnets Fe and FeSn, at 1.7 and 2.6 times the measured."}, "notes": ["BoltzTraP2 interpolated the bands from 288 irreducible k-points. The sums over the Fermi surface are at 300 K, without spin–orbit coupling. The plasma frequency is Drude's, unscreened. All electrons are taken to have one mean free path λ, which isn't calculated. Correlations that make electrons heavier are left out."], "values": {"plasma_frequency_eV": 3.01, "rms_fermi_velocity_1e5_m_per_s": 4.36, "resistivity_times_mean_free_path_1e-16_ohm_m2": 25.5, "lowest_plasma_frequency_eV": 2.37, "highest_plasma_frequency_eV": 3.28, "resistivity_times_mean_free_path_along_best_axis_1e-16_ohm_m2": 22.4, "resistivity_times_mean_free_path_along_worst_axis_1e-16_ohm_m2": 35.7}, "structure": {"cell": {"a": 6.74, "c": 17.533}, "sites": [["Ba", "6c", 0, 0, 0.2831], ["Pd", "18h", 0.1377, 0.8623, 0.1181], ["Sn", "3a", 0, 0, 0], ["As", "3b", 0, 0, 0.5]], "relaxed_in": "r²SCAN", "starting_structure": "a calculated one from the Alexandria database"}, "ground_state": {"method": "r²SCAN", "program": "dft", "energy_above_hull_meV_per_atom": 33, "magnetic_order": "none"}, "notes_on_the_results": {"notes": ["The plasma frequency is 3.28 eV in the ab plane and 2.37 along c, with a root mean square of 3.01. On their own k-mesh, these sums have 0.42 states per eV and atom at the Fermi level.", "The resistivity times λ is 22.4 × 10⁻¹⁶ Ω m² in the ab plane and 35.7 along c, with a harmonic mean of 25.5."]}, "run_times": {"this_property": ["r²SCAN single point with band energies (10 atoms, 6×6×6 k-mesh, bands at 44 k-points): 25 s on 4 vCPUs (AMD EPYC).", "r²SCAN single point with band energies, 4 runs (10 atoms, 6×6×6 k-mesh): from 14 s (bands at 111 k-points) to 33 s (bands at 320 k-points) on 16 vCPUs (AMD EPYC), summing to 89 s.", "BoltzTraP2, band interpolation and Boltzmann transport, 3 runs (10 atoms, 6 bands): from 4 s (44 irreducible k-points) to 5 s (288 irreducible k-points) on 4 vCPUs (AMD EPYC), summing to 13 s.", "Together these used 26 vCPU-minutes."]}}